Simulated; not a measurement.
{"formula": "Ba2MgBiSb", "space_group": "Cmc2_1", "property": "point defect", "of": {"defect": "Bi on Sb's site"}, "method": {"name": "r²SCAN+rVV10 supercell at one k-point, searched from several starting structures in PBEsol, relaxed in VASP, given its energies by single points in our DFT code, corrected for its size, and set against HSE06's band edges", "program": "VASP 6.6.1 for the supercells' structures, with our DFT code for their energies, our DFT code for the band edges and the permittivity, and pydefect 0.10.1 for the correction", "known_error": "This sort of defect wasn't checked systematically, but donors' levels deeper than 0.1 eV were 0.4 eV from measured ones on average, and anion vacancies' 0.6 eV; formation energies were 0.5 eV off for Schottky and Frenkel pairs, nearly all in halides, and a like calculation of neutral oxygen vacancies was 0.8 eV off. All those tests but the oxygen vacancies' had VASP's energies for the supercells, and not our DFT code's. The cells weren't relaxed again in our DFT code, which would usually change the energies only slightly."}, "notes": ["Charges from +2 to −2 were calculated, in a supercell of 50 atoms whose images lie 12.8 Å apart. There, at one mean-value k-point, away from Γ, VASP relaxed 15 defect structures with PBEsol, and then, with r²SCAN+rVV10, the best at each charge that the defect held. A relaxation stops, often at its first step in the second functional, once it is predicted to gain under 4 meV more in the first or 8 meV in the second, and that gain is counted. One that runs out of steps may have up to 50 meV left. The size correction (after Kumagai and Oba) uses a static permittivity of 15.3 to 15.9 by axis.", "An electron that might trap itself beside it wasn't sought. Only the nearest neighbours are listed, so longer bonds may be left out.", "The remaining notes are on the crystal's structure and ground state.", "The ground state's two gaps alone don't show whether spin–orbit coupling has inverted the bands.", "Without spin–orbit coupling, the gap in r²SCAN+rVV10 of a compound of Pb, Bi or Po can be far wider than the real one, as it is in PbTe and Bi₂Te₃.", "With spin–orbit coupling a gap in r²SCAN+rVV10 is usually too narrow, unless the bands are inverted, so it needn't be nearer the real one than the gap without."], "caution": "Some of these results are doubtful; see the notes after them.", "structure": {"cell": {"a": 4.957, "b": 18.597, "c": 8.423}, "sites": [["Ba", "4a", 0, 0.033, 0], ["Ba", "4a", 0, 0.2022, 0.3171], ["Mg", "4a", 0, 0.4085, 0.145], ["Bi", "4a", 0, 0.1693, 0.7258], ["Sb", "4a", 0, 0.44, 0.7946]], "relaxed_in": "r²SCAN+rVV10", "starting_structure": "a calculated one from the Open Quantum Materials Database"}, "values": {"host_band_gap_eV": 1.19, "stable_charges": [0], "transition_levels": [], "formation_energy_with_fermi_level_at_valence_band_top_eV": {"0": -0.01}, "formation_energy_with_fermi_level_in_mid_gap_eV": -0.01, "growth_for_these_energies": {"favours_the_defect": "most", "chemical_potentials_from_elements_at_0_K_eV": {"Bi": -1.93, "Sb": -2.28}, "in_equilibrium_with": ["the phases into which the crystal would decompose, in its place", "solid Ba₂MgBi₂ (structure by analogy)", "solid Ba₂MgSb₂ (structure by analogy)"]}}, "ground_state": {"method": "r²SCAN+rVV10", "program": "our DFT code", "energy_above_hull_meV_per_atom": 5, "magnetic_order": "none"}, "notes_on_the_results": {"notes": ["Aligned by the mean electrostatic potential, HSE06's valence-band top lies 0.17 eV below r²SCAN+rVV10's, and its conduction-band bottom 0.10 eV above r²SCAN+rVV10's, whose gap is 0.92 eV with the supercell's settings. These values leave out spin–orbit coupling, which narrows the ground state's gap by 0.30 eV. Unless it is said below, a deep level stays put while those edges move, so its depth changes by that edge's shift.", "The formation energies and levels are from single points in our DFT code with r²SCAN+rVV10, at the same k-point, on the structures that VASP relaxed: the perfect cell's and the defect's at a charge of 0. The elements' energies are our DFT code's too, as the chemical potentials are. The structures, the spins and the orbitals that decide which states count are VASP's. So are r²SCAN's own gap and band edges above.", "The defect is neutral at every Fermi level, with no level in the gap.", "At a charge of 0, it has 2 Mg at 3.07 to 3.15 Å and 6 Ba at 3.53 to 3.63 Å, where Sb had 2 Mg at 3.01 to 3.09 Å and 6 Ba at 3.48 to 3.63 Å.", "These energies put the crystal 5 meV per atom above its competing phases of other formulas, which is within the functional's error, so it is taken as level with them, which narrows the chemical potentials' range or fixes them.", "When neutral it costs about nothing, so it mixes freely with the host.", "Another form of this crystal is 1 meV per atom lower, so this one may be unstable to a distortion that this supercell can't hold."]}, "run_times": {"this_property": ["Our DFT code, r²SCAN single point, 2 runs (10 atoms): 15 s (24 k-points) and 37 s (144 k-points) on 4 vCPUs (AMD EPYC).", "Our DFT code, r²SCAN single point with band energies, 2 runs (10 atoms, 24 k-points): 18 s (bands at 9 k-points) and 37 s (bands at 47 k-points) on 4 vCPUs (AMD EPYC).", "Our DFT code, HSE06 single point with band energies (10 atoms, 48 k-points, bands at 2 k-points): 1.8 min on 32 vCPUs (AMD EPYC).", "Our DFT code, r²SCAN single point with band energies (10 atoms, 48 k-points, bands at 4 k-points): 18 s on 4 vCPUs (AMD EPYC).", "Our DFT code, r²SCAN DFPT Γ-point phonons, permittivity and Born charges with their ground state (10 atoms, 60 k-points, 225-point k-mesh for the density and further k-points of its own for the field's response): 2.5 min on 16 vCPUs (AMD EPYC).", "pydefect, finite-size charge corrections, 13 runs: 1 to 3 s each on 4 vCPUs (AMD EPYC), summing to 22 s.", "Our DFT code, r²SCAN+rVV10 single point, 2 runs (50 atoms, 1 k-point): 58 to 60 s each on 4 vCPUs (Intel Xeon).", "Our DFT code, r²SCAN+rVV10 single point with band energies (10 atoms, 48 k-points, bands at 4 k-points): 30 s on 4 vCPUs (Intel Xeon).", "Its runs, timed or not, include those on the perfect crystal, and any on an element, but not those behind its hull of competing phases."]}}